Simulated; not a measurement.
{"formula": "Ag2MgCoF6", "space_group": "P2_1/c", "property": "band gap and magnetic moments under pressure", "method": {"name": "r²SCAN+U (U = 2.3 eV on Co), from cells of slightly less and more volume with the shape and atoms relaxed, at 0 K", "program": "dft", "known_error": "In our tests of r²SCAN on nine mostly stiff crystals without moments, the gap's dE/d ln V was on average 1.0 eV from the measured one and its dE/dP 7 meV per GPa, though a soft crystal's error per GPa can be many times that, and those tests say nothing of a magnet's slopes."}, "notes": ["The remaining notes are on the crystal's structure and ground state.", "In our tests on five chlorides and bromides, the gap in r²SCAN with a U was up to 1.5 eV too narrow. We have tested no fluoride, whose gap may be several eV too narrow.", "r²SCAN+U can choose the wrong magnetic order, or give one to a crystal that really has none."], "caution": "Some of these results are doubtful; see the notes after them.", "values": {"gap_slope_with_pressure_meV_per_GPa": -2.9, "gap_slope_with_log_volume_eV": 0.27, "least_direct_gap_slope_with_log_volume_eV": 0.23, "log_moment_slope_with_log_volume": -0.01, "hydrostatic_bulk_modulus_GPa": 96.1}, "structure": {"cell": {"a": 5.594, "b": 5.583, "c": 9.615, "beta": 125.43}, "sites": [["Ag", "4e", 0.2439, 0.0238, 0.7504], ["Mg", "2a", 0, 0, 0], ["Co", "2d", 0.5, 0, 0.5], ["F", "4e", 0.1757, 0.2273, 0.4563], ["F", "4e", 0.2296, 0.7223, 0.4594], ["F", "4e", 0.3263, 0.0149, 0.246]], "relaxed_in": "r²SCAN+U (U = 2.3 eV on Co)", "starting_structure": "a calculated one from the Alexandria database"}, "ground_state": {"method": "r²SCAN+U", "program": "dft", "energy_above_hull_meV_per_atom": 2, "band_gap_eV": 2.31, "magnetic_order": "antiferromagnetic", "kind_of_order_is_decided_in_this_method": false}, "notes_on_the_results": {"notes": ["With 2% less and more volume (steps of 0.02 in ln V), and the shape and atoms relaxed, in the same magnetic order, the pressure changes by +2.01 and −1.84 GPa, which is a bulk modulus of 96.1 GPa. Each 1% of volume changes a by 0.20%, b by 0.41% and c by 0.33%, and the angles too.", "The r²SCAN+U gap changes by −5 meV when squeezed and by +6 meV when stretched, so dE/d ln V is 0.27 eV and dE/dP is −2.9 meV per GPa.", "The least direct gap changes by −4 meV when squeezed and by +5 meV when stretched, so its dE/d ln V is 0.23 eV and its dE/dP is −2.4 meV per GPa.", "The integral of the spin density's size, which is 0.30 μB per atom, changes by +0.02% when squeezed and by −0.02% when stretched, so d ln m/d ln V is −0.01.", "A slope of under 1 eV in the volume is within the method's error, so even its sign is unsure.", "The remaining notes are on the crystal's structure and ground state.", "The magnetic order is undecided, since the lowest states are too close to rank with confidence.", "The gap depends on the order: in r²SCAN+U and on the same k-points, another state, with a net moment of 3.0 μB per formula unit, has a gap that is 0.07 eV narrower."]}, "run_times": {"this_property": ["r²SCAN+U relaxation in a fixed cell, 9 runs (20 atoms, 150 k-points, spin-polarised): from 42 s (1 step) to 2.4 min (5 steps) on 16 vCPUs (AMD EPYC), summing to 14 min.", "r²SCAN+U single point with band energies, 3 runs (20 atoms, 150 k-points, spin-polarised): from 32 s (bands at 64 k-points) to 45 s (bands at 84 k-points) on 16 vCPUs (AMD EPYC), summing to 1.9 min.", "Together these used 4.3 vCPU-hours."]}}